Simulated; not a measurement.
{"formula": "Zr2Te4O11Br2", "space_group": "P-1", "property": "spin–orbit splittings at the band edges", "method": {"name": "r²SCAN with spin–orbit coupling", "program": "dft", "known_error": "In our tests on 11 semiconductors with no atom heavier than tellurium, r²SCAN's split-off energies were typically 5% under the measured ones (in Carrier and Wei, arXiv:cond-mat/0403409), while its gaps are usually too narrow, and its spin splittings have had only one test against measurement (Sakano et al., arXiv:1205.3005)."}, "notes": ["The bands, and so the gap, were made self-consistent with spin–orbit coupling, with no atom moved.", "The crystal has an inversion, which with time reversal keeps every level twofold, so no band's spins are split.", "Coordinates of k are in the reciprocal axes of the conventional cell.", "The remaining notes are on the crystal's structure and ground state.", "The gap in r²SCAN+rVV10 is typically 20 to 30% too narrow, by our tests."], "structure": {"cell": {"a": 7.818, "b": 9.487, "c": 10.542, "alpha": 112.05, "beta": 106.34, "gamma": 99.6}, "sites": [["Zr", "2i", 0.1138, 0.3891, 0.3799], ["Zr", "2i", 0.3746, 0.111, 0.1085], ["Te", "2i", 0.0211, 0.2692, 0.0084], ["Te", "2i", 0.2307, 0.0264, 0.7455], ["Te", "2i", 0.2464, 0.4998, 0.7812], ["Te", "2i", 0.4933, 0.7714, 0.4806], ["Br", "2i", 0.1035, 0.876, 0.3671], ["Br", "2i", 0.3691, 0.617, 0.1127], ["O", "2i", 0.0642, 0.606, 0.8254], ["O", "2i", 0.0757, 0.8264, 0.6831], ["O", "2i", 0.104, 0.4884, 0.5956], ["O", "2i", 0.167, 0.9139, 0.0497], ["O", "2i", 0.1838, 0.1387, 0.9227], ["O", "2i", 0.1859, 0.2606, 0.179], ["O", "2i", 0.2976, 0.591, 0.4209], ["O", "2i", 0.3183, 0.3258, 0.504], ["O", "2i", 0.4198, 0.012, 0.897], ["O", "2i", 0.4366, 0.6753, 0.8299], ["O", "2i", 0.4841, 0.1336, 0.3227]], "relaxed_in": "r²SCAN+rVV10", "starting_structure": "a measured one from the Crystallography Open Database"}, "values": {"r²SCAN_gap_without_the_coupling_eV": 3.03, "r²SCAN_gap_with_the_coupling_eV": 2.95, "valence_top_at": "zone-boundary point k = (0.5, 0, −0.5)", "conduction_bottom_at": "near k = (0.13, −0.08, 0.37)", "valence_spin_splitting_meV": 0, "valence_spin_splitting_coefficient_α_eV_Å": 0, "conduction_spin_splitting_meV": 0, "conduction_spin_splitting_coefficient_α_eV_Å": 0}, "ground_state": {"method": "r²SCAN+rVV10", "program": "dft", "energy_above_hull_meV_per_atom": 0, "magnetic_order": "none"}, "notes_on_the_results": {"notes": ["Without the coupling, neither edge is a threefold level that lies clear of the other bands, so no split-off energy is given."]}, "run_times": {"this_property": ["r²SCAN single point, 2 runs (38 atoms): 11 s (18 k-points) and 34 s (80 k-points) on 16 vCPUs (AMD EPYC).", "r²SCAN single point with band energies, 4 runs (38 atoms, 18 k-points): from 14 s (bands at 15 k-points) to 45 s (bands at 77 k-points) on 16 vCPUs (AMD EPYC), summing to 93 s.", "r²SCAN+SOC single point with band energies (38 atoms, 18 k-points, with a search for the band edges over many further k-points): 42 s on 16 vCPUs (AMD EPYC).", "Together these used 48 vCPU-minutes."]}}